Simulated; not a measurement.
{"formula": "LaNiRhSbP", "space_group": "P4/nmm", "property": "optical response and colour of a metal", "method": {"name": "r²SCAN", "program": "dft", "known_error": "In our tests on 21 metals, its reflectance near 633 nm missed the measured one by 4 percentage points in the median, but by 19 to 28 in copper, TiN and AuAl₂, and in an earlier test by 38 in VN."}, "notes": ["The spectrum is that of independent particles, without local fields or spin–orbit coupling. The free electrons' damping isn't calculated, but taken as 0.1 eV. The transitions between bands are smeared by 0.1 eV, and their lifetimes, which would smooth peaks and dips, are left out.", "A reflectance is a flat surface's at normal incidence, and the colour is that of its mirror reflection in daylight. They and ε are means over polarisations. The film is free-standing and has that mean ε, and the sunlight is AM1.5G. The sphere is far smaller than the wavelength, and a value for a range is a mean over photon energy.", "r²SCAN misplaces the f levels of La, so the transitions from or to them are unreliable.", "The lowest plasmon is taken as the first energy at which ε₁ rises through zero with an ε₂ under 2, or under 5 if that zero is sharp. The strongest peak of energy loss can lie far higher. Over 8 eV ε₁ often grazes zero, so the plasmon can be many eV wide, and another zero could have counted. Its energy hasn't been tested against measurement."], "values": {"unscreened_plasma_energy_of_free_electrons_eV": 4.11, "least_unscreened_plasma_energy_over_polarisations_eV": 2.16, "polarisation_of_plasmon_and_onset": "across c", "lowest_plasmon_eV": 16.32, "interband_onset_eV": null, "reflectance_percent": {"450 nm": 40, "550 nm": 39, "633 nm": 42, "650 nm": 43}, "permittivity_at_633_nm": {"ε1": 1.5, "ε2": 11}, "interband_ε2": {"0.5 eV": 43, "0.75 eV": 35, "1 eV": 22, "1.25 eV": 18, "1.5 eV": 14, "2 eV": 11, "3 eV": 11, "5 eV": 9.4}, "colour_CIELAB": {"L*": 69, "a*": 1, "b*": -1, "C*": 2}, "sunlight_absorbed_by_an_opaque_piece_percent": 49, "daylight_through_a_10_nm_film_percent": 38, "width_of_hyperbolic_range_eV": 0.0, "absorption_of_a_small_sphere_in_water_um2_per_um3": {"400 to 700 nm": 17, "700 to 1350 nm": 8.6}, "mean_interband_ε2_from_800_to_2500_nm": 26}, "structure": {"origin_choice": 2, "cell": {"a": 4.364, "c": 9.882}, "sites": [["La", "2c", 0.25, 0.25, 0.2675], ["Ni", "2a", 0.75, 0.25, 0], ["Rh", "2c", 0.25, 0.25, 0.5947], ["Sb", "2c", 0.25, 0.25, 0.8681], ["P", "2b", 0.75, 0.25, 0.5]], "relaxed_in": "r²SCAN", "starting_structure": "a calculated one from the Open Quantum Materials Database"}, "ground_state": {"method": "r²SCAN", "program": "dft", "energy_above_hull_meV_per_atom": 23, "magnetic_order": "none"}, "notes_on_the_results": {"notes": ["The free electrons' plasma energy is 4.11 eV (4.8 across c and 2.2 along c). The plasmon is given for light polarised across c, where the crystal conducts best. That polarisation's ε₁ first rises through zero at 1.52 eV, but with an ε₂ of 13 that is too damped to count as a plasmon. The lowest zero that is sharp, or has little loss, is the plasmon at 16.32 eV.", "For light polarised across c, the ε₂ of the transitions between bands is already over 1 at 0.3 eV, the lowest energy that is looked at, so no onset is given. A clear window, in which it stays under 1 just above the plasmon, is looked for only where the plasmon lies under 5 eV.", "At 633 nm, depending on the polarisation, it reflects 39% across c and 47% along c, a contrast of 9 points by the unrounded values.", "The absorption of a small sphere of it in water has no strong, clear peak between 0.5 and 5 eV, but rises to 45 μm² per μm³ by 5 eV. The sphere's plasmon needs ε₁ near −3.5 and a small ε₂.", "From 0.3 eV, the lowest energy that is looked at, to 0.81 eV, ε₁ is negative for one polarisation and positive for another, and that is the widest of several such stretches. But to count as hyperbolic it has to be larger in size than ε₂ in both, and no such range is 0.05 eV wide. Within that stretch it comes nearest at 0.45 eV, where ε is −85 + 56i across c and 27 + 66i along c."]}, "run_times": {"this_property": ["r²SCAN single point with independent-particle optics (10 atoms, 294 k-points, 99 empty bands, k·p interpolation between the k-points): 40 min on 4 vCPUs (AMD EPYC)."]}}